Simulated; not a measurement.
{"formula": "GaAlO3", "space_group": "R32", "property": "point defect", "of": {"defect": "Cr on Ga's site"}, "method": {"name": "r²SCAN supercell at one k-point, searched from several starting structures in PBEsol, corrected for its size, and set against HSE06's band edges, with the energies of the states that are stable or nearly so from a larger supercell of 190 atoms", "program": "VASP 6.6.1, with our DFT code for the band edges and the permittivity, and pydefect 0.10.1 for the correction", "known_error": "Twenty-nine levels of Ti to Cu, nearly all in tetrahedral semiconductors, were 0.2 eV from measured ones on average, but both in gaps of over 3.5 eV were 0.8 too high; formation energies were 0.5 eV off for Schottky and Frenkel pairs, nearly all in halides, and a like calculation of neutral oxygen vacancies was 0.8 eV off; those tests had no larger supercell."}, "notes": ["Charges from +3 to −1 were calculated, in a supercell of 80 atoms whose images lie 9.8 Å apart. There, at one mean-value k-point, away from Γ, VASP relaxed 38 defect structures with PBEsol, and then, with r²SCAN, the best at each charge that the defect held. A relaxation stops, often at its first step in the second functional, once it is predicted to gain under 4 meV more in the first or 8 meV in the second, and that gain is counted. One that runs out of steps may have up to 50 meV left. The size correction (after Kumagai and Oba) uses a static permittivity of 10.7 to 14.9 by axis.", "The remaining notes are on the crystal's structure and ground state.", "The gap in r²SCAN is typically 20 to 30% too narrow, by our tests."], "caution": "Some of these results are doubtful; see the notes after them.", "values": {"host_band_gap_eV": 6.02, "stable_charges": [2, 1, 0, -1], "further_charges_may_be_stable": true, "transition_levels": [{"charges": "+2/+1", "above_valence_band_eV": 1.0, "below_conduction_band_eV": 5.02}, {"charges": "+1/0", "above_valence_band_eV": 1.85, "below_conduction_band_eV": 4.17}, {"charges": "0/-1", "above_valence_band_eV": 5.99, "below_conduction_band_eV": 0.04}], "formation_energy_with_fermi_level_at_valence_band_top_eV": {"+2": -2.88, "+1": -1.88, "0": -0.03, "-1": 5.96}, "formation_energy_with_fermi_level_in_mid_gap_eV": -0.03, "growth_for_these_energies": {"favours_the_defect": "most", "chemical_potentials_from_elements_at_0_K_eV": {"Cr": -4.44, "Ga": -3.57}, "in_equilibrium_with": ["the phases into which the crystal would decompose, in its place", "solid Al₂O₃ from the Materials Project", "solid Cr₂O₃ from the Materials Project"]}, "unpaired_electrons": {"+2": 1, "+1": 2, "0": 3, "-1": 4}, "capture_of_a_carrier": {"charge_before": 1, "captures": "electron", "zero_phonon_line_eV": 4.17, "relaxation_energy_eV": 1.08, "mean_phonon_energy_meV": 85, "huang_rhys_factor": 12.8, "classical_barrier_to_nonradiative_capture_eV": 2.2, "emission_peak_if_radiative_eV": 3.09, "emission_width_at_300_K_eV": 0.74}}, "structure": {"cell": {"a": 4.876, "c": 13.212}, "sites": [["Ga", "6c", 0, 0, 0.1043], ["Al", "6c", 0, 0, 0.3971], ["O", "9d", 0.3165, 0, 0], ["O", "9e", 0.7055, 0, 0.5]], "relaxed_in": "r²SCAN", "starting_structure": "an ordered model of a disordered alloy, made by putting other elements into a structure from the Materials Project or the Crystallography Open Database and relaxing it with the learned potential PET-OMat"}, "ground_state": {"method": "r²SCAN", "program": "our DFT code", "energy_above_hull_meV_per_atom": 20, "magnetic_order": "none"}, "notes_on_the_results": {"notes": ["Aligned by the mean electrostatic potential, HSE06's valence-band top lies 0.85 eV below r²SCAN's, and its conduction-band bottom 0.22 eV above r²SCAN's, whose gap is 4.96 eV with the supercell's settings. Unless it is said below, a deep level stays put while those edges move, so its depth changes by that edge's shift.", "With r²SCAN, VASP also relaxed the states that are stable or nearly so in a larger supercell, of 190 atoms whose images lie 13.0 Å apart, and corrected them likewise. That changed their energies by −0.07 eV at +3, 0.00 eV at +2, 0.00 eV at +1, 0.00 eV at 0 and −0.04 eV at −1. The results include those changes, while the structures, the relaxation that follows a capture and any other state's energy are the first cell's. Counting from the valence-band top, the first cell alone gave (+3/+2) at 0.57 eV; (+2/+1) at 1.00 eV; (+1/0) at 1.85 eV; (0/−1) at 6.02 eV. Not all of that is settled.", "At a charge of +3, it has 6 O at 1.71 to 1.99 Å, where Ga had 6 O at 1.91 to 2.07 Å. At a charge of +2, with one unpaired electron and 78% of the atoms' spin on one Cr, it has 6 O at 1.72 to 2.00 Å, where Ga had 6 O at 1.91 to 2.07 Å. At a charge of +1, with two unpaired electrons and 91% of the atoms' spin on one Cr, it has 6 O at 1.82 to 2.01 Å, where Ga had 6 O at 1.91 to 2.07 Å. At a charge of 0, with three unpaired electrons and 98% of the atoms' spin on one Cr, it has 6 O at 1.95 to 2.02 Å, where Ga had 6 O at 1.91 to 2.07 Å. At a charge of −1, with four unpaired electrons and 96% of the atoms' spin on one Cr, it has 6 O at 1.98 to 2.24 Å, where Ga had 6 O at 1.91 to 2.07 Å.", "These energies put the crystal 20 meV per atom above its competing phases of other formulas, which is within the functional's error, so it is taken as level with them, which narrows the chemical potentials' range or fixes them.", "At a charge of +1 the defect can capture an electron from the conduction-band bottom, which frees 4.17 eV. The atoms then move, by 1.1 amu^½ Å in mass-weighted distance, and give 1.08 eV to phonons, so the emission peaks at 3.09 eV. Of that relaxation, 0.44 eV is the correction for the cell's size, mostly for the ions' polarisation beyond it. The motion and its forces are only those within the cell. By the forces that set off that motion, the phonons' mean energy is 85 meV, and so the Huang–Rhys factor is 13. That makes the band 0.71 eV wide at half its height in the cold, and 0.74 eV at 300 K. The two states' parabolas cross 2.2 eV up, which is the classical barrier to capture without light. Any error in HSE06's gap passes into these energies. Stiff modes rule the phonons' mean energy, so the Huang–Rhys factor is a lower bound. This isn't the light of a transition within Cr's own d or f shells, which wasn't calculated. In our tests in GaN, this method's emission peaks were 0.15 to 0.9 eV too low.", "At a charge of +1 and −1 at least one starting structure didn't settle, or rearranged the whole cell, and is left out. Where Cr has a partly filled d or f shell, its levels are less sure, since r²SCAN misplaces such a shell.", "At a charge of +3, but for the move of the valence-band top to HSE06's, holes are bound hardly more deeply than in the perfect crystal, if at all, and may lie on the host. So that charge isn't counted. Whether a charge more positive than +2 is stable isn't known, since that turns on an energy that this method can't give.", "These numbers aren't settled, and are only for information. With the Fermi level at the valence-band top, the formation energy came out at −3.52 eV at a charge of +3. Counted from the valence-band top, the runs put the level (+3/+2) at 0.64 eV.", "O₂ is taken as no richer than at 1000 K and 1 bar, and all else is at 0 K. With the Fermi level less than 1.88 eV above the valence-band top, or less than 0.07 eV below the conduction-band bottom, its energy is below zero, so it would form until it had pushed the Fermi level back. When neutral it costs about nothing, so it mixes freely with the host.", "The level (0/−1) lies inside r²SCAN's own conduction band, and would leave the gap if it moved with that edge to HSE06's. The level (0/−1) lies so near the conduction-band bottom that the charge −1 may not be stable. Only the nearest neighbours are listed, so longer bonds may be left out. HSE06 often makes so wide a gap too narrow, by a few tenths of an eV or, in the widest, by over 2 eV, so levels may lie further from one edge or both than is given, and one just inside the true gap may be missed. The edges' error also passes into the formation energies of charged states, and of those with a shallow or localised carrier."]}, "run_times": {"this_property": ["Our DFT code, r²SCAN single point (10 atoms, 100 k-points): 5 s on 4 vCPUs (AMD EPYC).", "Our DFT code, HSE06 single point with band energies (10 atoms, 4×4×4 k-mesh, bands at 3 k-points): 18 s on 16 vCPUs (AMD EPYC).", "Our DFT code, r²SCAN single point with band energies (10 atoms, 6×6×6 k-mesh, bands at 4 k-points): 8 s on 4 vCPUs (AMD EPYC).", "Our DFT code, r²SCAN DFPT Γ-point phonons, permittivity and Born charges with their ground state (10 atoms, 100 k-points, further k-points of its own for the field's response): 11 s on 16 vCPUs (AMD EPYC).", "pydefect, finite-size charge corrections, 30 runs: 1 to 4 s each on 4 vCPUs (AMD EPYC), summing to 73 s.", "Its runs, timed or not, include those on the perfect crystal, and any on an element, but not those behind its hull of competing phases."]}}